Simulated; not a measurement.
{"formula": "RaSrBiI", "space_group": "R3m", "property": "refractive index and optical absorption", "method": {"name": "r²SCAN+rVV10 by independent particles, moved to HSE06's gap, without excitons, local fields, phonons or spin–orbit coupling", "program": "dft", "known_error": "In our tests on 54 crystals with direct gaps over 1.2 eV, it missed the refractive index measured below the gap by 3% on average, while Abbe numbers were about a quarter too high, and absorption near the edge was often only half the measured."}, "notes": ["If p, d or f levels of Bi and I form a band edge, spin–orbit coupling mixes them, which can shrink the spread between polarisations.", "The onsets share the error of HSE06's gap. In our tests on 56 compounds of Tl, Pb or Bi, HSE06 without spin–orbit coupling missed the measured gap by 0.5 eV on average, and was usually too wide.", "The remaining notes are on the crystal's structure and ground state.", "Nearly all the compounds of Ra from which the hull is built are copies of like elements' compounds, so a missing competing phase is likelier than usual.", "Without spin–orbit coupling, the gap in r²SCAN+rVV10 of a compound of Pb, Bi or Po can be far wider than the real one, as it is in PbTe and Bi₂Te₃.", "With spin–orbit coupling a gap in r²SCAN+rVV10 is usually too narrow, so it needn't be nearer the real one than the gap without."], "caution": "Some of these results are doubtful; see the notes after them.", "values": {"refractive_index_at_long_wavelengths": 2.6, "electronic_permittivity": 6.78, "refractive_index_at_589_nm": 3.0, "refractive_index_at_589_nm_by_polarisation": {"across c": 2.99, "along c": 3.04}, "birefringence_at_long_wavelengths": 0.048, "birefringence_at_589_nm": 0.042, "abbe_number": null, "onset_of_direct_absorption_at_1_per_μm_eV": 1.53, "onset_above_band_gap_eV": 0.03, "onset_of_direct_absorption_at_10_per_μm_eV": 1.9, "direct_absorption_at_589_nm_per_μm": 14, "efficiency_of_an_ideal_solar_cell_0.5_μm_thick_by_direct_absorption_percent": 30.9}, "structure": {"cell": {"a": 5.068, "c": 24.359}, "sites": [["Ra", "3a", 0, 0, 0], ["Sr", "3a", 0, 0, 0.4794], ["Bi", "3a", 0, 0, 0.7473], ["I", "3a", 0, 0, 0.2341]], "relaxed_in": "r²SCAN+rVV10", "starting_structure": "a guess, made by putting other elements into another crystal's structure, with its cell estimated from like compounds, by learned potentials and a fit to DFT's volumes"}, "ground_state": {"method": "r²SCAN+rVV10", "program": "dft", "energy_above_hull_meV_per_atom": 27, "magnetic_order": "none"}, "notes_on_the_results": {"notes": ["Every transition is moved up by 0.16 eV, which makes the least direct gap 1.50 eV, as in HSE06. That is also its band gap.", "The transition across r²SCAN+rVV10's least direct gap, at Γ, is allowed: its Kane energy 2|p|²/m is 3.40 eV, as a mean over polarisations (5.1 across c and 0.00 along c). That is summed over the 2 transitions within about 0.03 eV of the lowest.", "Some polarisation reaches 1 per μm at 1.52 eV, and at 1.72 eV all of them do, a spread of 0.19 eV. By axis, it is first reached at 1.52 eV across c and 1.72 eV along c.", "Up to 9 eV, the mean ε₂, smoothed by 0.1 eV, has 6 peaks, of which the lowest in energy and the most prominent are 4.1 at 2.2 eV, 7.9 at 3.4 eV, 5.3 at 5.9 eV and 3.7 at 8.1 eV.", "Light of 589 nm lies above the direct gap, so the index there is the real part of a complex one, which we haven't tested and which can change fast with the wavelength. The mean index doesn't rise from 656 nm to 486, where it is 3.07 and 2.81, so it has no Abbe number.", "Sunlight (AM1.5G) offers 28.9 mA/cm² above the band gap of 1.50 eV, of which a film 500 nm thick on a mirror, with no reflection at its front, absorbs 27.9. With only the radiative loss of a perfect absorber with that gap, a film's efficiency would be 30.9%.", "Spin–orbit coupling, which is left out, narrows the least direct gap by 0.51 eV, and may move the onsets by as much. A solar cell's efficiency could be far from this one."]}, "run_times": {"this_property": ["HSE06 single point with band energies (4 atoms, 108 k-points, bands at 2 k-points): 35 s on 16 vCPUs (Intel Xeon).", "r²SCAN+rVV10 single point with independent-particle optics, 2 runs (4 atoms, 108 k-points): 38 s (1 k-point for the optics, 19 empty bands) and 5.4 min (41 empty bands, k·p interpolation between the k-points) on 4 vCPUs (Intel Xeon).", "Together these used 33 vCPU-minutes."]}}